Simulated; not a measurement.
{"step": "TiF* → Ti* + F*", "covered_by": "Si*, 12 in the cell, or 8.8 a nm²", "face": "C54-TiSi₂(111)", "about": "Part of a network of reactions for the thermal atomic layer deposition of TiSi2 on itself. The slab was cut from the crystal at rev-vdW-DF2's lattice (a = 4.805, b = 8.267, c = 8.541 Å), and is 6.9 Å thick, with its lowest 42% of atoms held and Si outermost. In rev-vdW-DF2 it had the lowest surface energy of 26 endings of 9 low-index faces that aren't polar, each in its smallest cell, at chemical potentials midway between those of the film's equilibria with its two neighbouring solids. In rev-vdW-DF2's tests of this slab with Cl, CO and an adatom, a finer k-mesh than the energies' moved an energy of adsorption by up to 0.01 eV (1.1%), a wider cell (where the site was the same) by 0.006 eV (0.5%), and more held layers by 0.04 eV (3.5%), where the percentages are of those energies' mean size. The film is taken to be this form of the crystal, though it may grow in another, or be amorphous.", "method": "Plane-wave PAW DFT in our DFT code. rev-vdW-DF2 made the structures and vibrations, from starts that learned potentials proposed, and r²SCAN+rVV10, optB88-vdW and RPBE are single points on those structures. optB88-vdW is close kin to rev-vdW-DF2, so their agreement shows little. RPBE has no dispersion, so it binds large fragments too weakly, to the slab and to each other. A star marks what is adsorbed. Energies are electronic, with no zero-point energy unless they say so. PET-MAD ran with D3 dispersion. The slab is Ti24Si48, with its lowest 30 atoms held, in a cell of 1.36 nm² by 22.5 Å, with a dipole correction. Its k-mesh is 2×2 shifted for structures and 3×3 for energies, which are extrapolated from a Gaussian smearing of 0.2 eV. Each energy had a search for lower electronic states. rev-vdW-DF2's also tested for a magnet, and the other methods have spin only where it found one. In a bond or a structure the slab's atoms are marked (s) and the layer's (l), and z is from the slab's highest atom under the layer alone. Atoms count as bonded within 1.22 times the sum of their covalent radii plus 0.1 Å, and hollows of different stacking aren't told apart. Wavenumbers are with the slab held still, so by the reduced mass the stretch of a bond to one of its atoms is too low, by up to about half where that atom is much the lighter. The layer is held still too, so the stretch of a heavy atom's bond to one of its light atoms can be several times too low. The layer serves as the surface. Its atoms stay near their places in the lowest arrangement found in which all touch the slab, and none of the slab's moves by over about 1.8 Å. Each energy is taken against that layer alone. Whatever the equation names is added to the whole layer. Whether such a layer would form, or last at a process's temperature, isn't tested here. Each reactant and product is at its lowest found, in a cell of its own with the whole layer.", "the_layer_alone_in_rev-vdW-DF2": {"copies_by_their_bonds": {"Si to 4 Si and 2 Ti": 6, "Si to 2 Si and 1 Ti": 6}, "contacts_of_bonding_length_between_copies": {"Si–Si": 12}, "it_rebuilds_the_face": "It moves atoms of the slab by up to about 1.2 Å."}, "search": "The learned potential PET-MAD began 18 scans and 40 guesses with the bonds half made, and refined the lowest. DFT tried 2 of its lowest paths, and a lower one may exist. Moves between sites are taken to be faster than the step.", "known_errors": ["Against 15 barriers of small molecules on Ru, Rh, Ir and NiAl, derived from measurements (three are those of functionals that match molecular beams, one of them RPBE), the mean absolute error was 0.41 eV (46% of the mean size) in rev-vdW-DF2, 0.50 (55%) in r²SCAN+rVV10, 0.35 (39%) in optB88-vdW and 0.16 (18%) in RPBE. On average rev-vdW-DF2 put the 7 from the gas 0.56 eV (77%) too low, the 5 splittings on the surface 0.29 eV (31%) too low and the 3 recombinations 0.28 eV (22%) too high. In rev-vdW-DF2, 29 differences between them of over 0.2 eV (0.87 on average) were 58% off, and 86% had the right sign. So rev-vdW-DF2 missed our pass mark (0.2 eV and 25%, with differences under 50% off and 85% right in sign). RPBE met it. Trends between faces are barely tested. No measured case had a halogen, a precursor or a large ligand, or was on Mo or a silicide.", "In all 26 whole reactions that were checked against tabulated enthalpies (of metal halides, carbonyls and RuO₄), all four methods put the way from the gaseous precursor to the film too far uphill, by a mean 1.6 to 1.9 eV a molecule (47% to 57% of the mean size). Their spread doesn't show this error, and how it's shared among the steps is unknown.", "That check is of clean faces. Among spectators only two values were checked, water's binding among O on Ru and CO's barrier to burning among O on Rh (with 0.44 of a layer, against the measured 0.5), and the mean absolute error was 0.18 eV (20% of the mean size) in rev-vdW-DF2, 0.33 (37%) in r²SCAN+rVV10, 0.18 (21%) in optB88-vdW and 0.27 (30%) in RPBE. These are too few for a pass.", "A lower arrangement may exist. A fragment that is no step's reactant has seldom had such a start.", "Of 161 random states and tops on covered faces, a search twice as long from another seed found one lower by over 0.1 eV for 29 (18%), by 1.12 eV at most, and only a higher one for 25. It found one for 1 of the 2 that had none.", "In 14 random cases with no spin in the narrower cells, VASP's r²SCAN+rVV10 gave the saddles' heights over their two ends within 0.008 eV of this program's on average (1.0% of their mean size), and 0.04 eV at worst."], "outcome": "In DFT a rough band between a minimum of the reactants and one of the products showed no saddle above both, so the top is the highest minimum on it.", "top_above_the_reactants_eV": {"covered": {"rev-vdW-DF2": 0.9, "r²SCAN+rVV10": 0.85, "optB88-vdW": 0.92, "RPBE": 0.99, "range": "0.14 eV, 15% of their mean size (0.07 eV without RPBE)"}, "clean": {"rev-vdW-DF2": 1.03, "r²SCAN+rVV10": 0.99, "optB88-vdW": 1.03, "RPBE": 1.03}}, "top_above_the_products_eV": {"covered": {"rev-vdW-DF2": 0.19, "r²SCAN+rVV10": 0.22, "optB88-vdW": 0.17, "RPBE": 0.24, "range": "0.07 eV, 34% of their mean size (0.05 eV without RPBE)"}, "clean": {"rev-vdW-DF2": 0.01, "r²SCAN+rVV10": 0.02, "optB88-vdW": 0.01, "RPBE": 0.03}}, "reaction_energy_eV": {"covered": {"rev-vdW-DF2": 0.71, "r²SCAN+rVV10": 0.63, "optB88-vdW": 0.75, "RPBE": 0.75, "range": "0.12 eV, 17% of their mean size (0.12 eV without RPBE)", "signs": "agree"}, "clean": {"rev-vdW-DF2": 1.02, "r²SCAN+rVV10": 0.96, "optB88-vdW": 1.01, "RPBE": 1.0}}, "rise_of_the_top_from_the_clean_face_eV": {"rev-vdW-DF2": -0.27, "r²SCAN+rVV10": -0.37, "optB88-vdW": -0.2, "RPBE": -0.1, "range": "0.27 eV, 115% of their mean size (0.17 eV without RPBE)", "signs": "agree"}, "rates": {"about": "By transition-state theory, at kT/h over the highest in free energy of the top and the two sides, with no tunnelling, diffusion or count of equivalent paths. Where two fragments meet, a constant is per site, and is to be multiplied by both coverages. The adsorbate's atoms vibrate harmonically on a rigid slab, with imaginary modes and those under 50 cm⁻¹ raised to that, which understates the entropy of what is loosely bound. They leave out the layer's own vibrations and the entropy of its arrangements.", "°C": [200, 300, 400], "forward": {"rev-vdW-DF2_zero_point_change_to_the_top_eV": 0.0, "rev-vdW-DF2_prefactor_over_the_top_at_300_°C_per_s": "6.3e+12", "log10_rate_constant_per_s": {"rev-vdW-DF2": [3.1, 4.8, 6.1], "r²SCAN+rVV10": [3.6, 5.3, 6.5], "optB88-vdW": [2.9, 4.7, 6.0], "RPBE": [2.1, 4.1, 5.4], "range": [1.5, 1.2, 1.1], "range_without_RPBE": [0.7, 0.6, 0.5]}}, "backward": {"rev-vdW-DF2_zero_point_change_to_the_top_eV": 0.0, "rev-vdW-DF2_prefactor_over_the_top_at_300_°C_per_s": "1.6e+13", "log10_rate_constant_per_s": {"rev-vdW-DF2": [11.1, 11.5, 11.9], "r²SCAN+rVV10": [10.8, 11.3, 11.7], "optB88-vdW": [11.4, 11.8, 12.1], "RPBE": [10.6, 11.1, 11.5], "range": [0.8, 0.7, 0.6], "range_without_RPBE": [0.6, 0.5, 0.4]}}}, "in_rev-vdW-DF2": {"apart": {"TiF*": "Ti to 5 Si and 1 Ti", "Ti*": "Ti to 5 Si and 1 Ti", "F*": "F to 1 Si"}, "along_the_path": {"before": {"eV_against_the_top_on_the_structures_mesh": -0.91, "parting_Ti1–F2_Å": 1.78, "bonded": "Ti to 5 Si and 1 Ti"}, "top": {"eV_against_the_top_on_the_structures_mesh": 0.0, "parting_Ti1–F2_Å": 3.33, "bonded": "Ti to 5 Si and 1 Ti; F to 1 Si"}, "after": {"eV_against_the_top_on_the_structures_mesh": 0.0, "parting_Ti1–F2_Å": 3.33, "bonded": "Ti to 5 Si and 1 Ti; F to 1 Si"}}, "at_the_top": {"bonds_to_the_slab_Å": {"Ti1–Si(l)": [2.42, 2.53, 2.6], "Ti1–Si(s)": [2.42, 2.54], "Ti1–Ti(s)": [2.99], "F2–Si(l)": [1.64]}, "bader_charge_e": 0.21, "bader_charges_e": {"Ti1": 1.08, "F2": -0.87}, "work_function_eV": {"the_layer_alone": 5.03, "with_it": 4.85}, "wavenumbers_cm-1": "72 137 187 255 299 589", "structure_Å": "Ti1 0.00 0.00 1.11; F2 -2.38 1.90 2.45; Ti(s) -1.92 0.13 -1.17; Si(s) 0.13 -1.35 -1.03; Si(s) 0.66 2.19 0.30; Si(l) 2.31 0.15 0.43; Si(l) 1.08 -2.28 1.06; Si(l) -1.82 1.85 0.91"}}, "notes_on_the_results": {"doubts": ["The top moves an atom of the slab or the layer by 0.84 Å, so it doesn't simply lie on the face as that was cut.", "Another path has a saddle in rev-vdW-DF2, at +0.15 eV from this top."]}, "run_times": ["a search for a fragment's layers with the learned potential PET-MAD (102 atoms): 2,171 s on 16 vCPUs (AMD EPYC).", "anneals by molecular dynamics, and relaxations with a learned potential, and not DFT (84 atoms): 143 s on one shared H100.", "relaxations with a learned potential, and not DFT (84 atoms): 1 s on one shared H100.", "rev-vdW-DF2 relaxation of a slab in our DFT code, 3 runs (84 atoms): 50 to 68 s each on 16 vCPUs (AMD EPYC).", "rev-vdW-DF2 single point on a slab in our DFT code, with a search for lower electronic states, 3 runs (84 to 86 atoms): 39 to 283 s each on 16 vCPUs (AMD EPYC, Intel Xeon).", "a search for a fragment's poses with the learned potential PET-MAD (86 atoms): 168 s on 16 vCPUs (Intel Xeon).", "a search for a step's saddles with the learned potential PET-MAD (86 atoms): 678 s on 16 vCPUs (AMD EPYC).", "rev-vdW-DF2 search for a saddle and its ends in our DFT code, with the learned potential PET-MAD choosing the steps (86 atoms): 3,027 s on 16 vCPUs (Intel Xeon).", "r²SCAN+rVV10 single point on a slab in our DFT code, with a search for lower electronic states, 2 runs (84 to 86 atoms): 120 to 234 s each on 16 vCPUs (AMD EPYC, Intel Xeon).", "optB88-vdW single point on a slab in our DFT code, with a search for lower electronic states, 2 runs (84 to 86 atoms): 49 to 55 s each on 16 vCPUs (AMD EPYC).", "RPBE single point on a slab in our DFT code, with a search for lower electronic states, 2 runs (84 to 86 atoms): 39 to 62 s each on 16 vCPUs (AMD EPYC, Intel Xeon).", "rev-vdW-DF2 force constants of an adsorbate by finite differences in our DFT code (86 atoms): 182 s on 16 vCPUs (AMD EPYC)."]}